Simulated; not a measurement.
{"formula": "ScSbO3", "space_group": "C2/c", "property": "relaxed structure and formation energy", "method": {"name": "r²SCAN", "program": "dft", "known_error": "On oxides and halides in our tests, it missed measured formation enthalpies by 0.07 eV per atom and volumes by 1% on average. Its competing phases and elements may have used any of our builds. Put on one zero, their energies agreed within 0.13 meV per atom in nine of ten, but about one magnetic run in fifty ended in another state."}, "notes": ["A learned potential took the relaxation's first steps, and DFT finished it. No distortion of lower symmetry was looked for, except any that an order of spins or orbitals brings, so the crystal may be unstable against one.", "The values with spin–orbit coupling rest on a further run, with no atom moved. All the others leave it out.", "The hull is built from a list of measured and predicted phases of these elements, in the same method. Most of those were relaxed by a learned potential and then loosely by DFT, which in a few left the potential's cell as it was.", "In our tests the cohesive energies of 22 transition metals missed by 0.4 eV per atom on average, and a compound carries its elements' errors in proportion.", "A label such as Sc1 counts that element's sites, in the structure's order.", "The formation energy is relative to hcp Sc (ferromagnetic in r²SCAN, unlike the real metal; the moments lower that metal by about 40 meV per Sc atom), rhombohedral Sb and O₂ molecules.", "Our list of phases has no other structure of this formula, so none was compared.", "The gap in r²SCAN is typically 20 to 30% too narrow, by our tests."], "values": {"formation_energy_eV_per_atom": -2.558, "energy_above_hull_meV_per_atom": 74, "cohesive_energy_eV_per_atom": 5.58, "band_gap_eV": 3.39, "gap_is_direct": false, "least_direct_gap_eV": 3.49, "density_g_per_cm3": 5.12, "volume_Å3_per_atom": 13.94, "magnetic_order": "none", "formation_energy_with_spin_orbit_eV_per_atom": -2.551, "band_gap_with_spin_orbit_eV": 3.37, "least_direct_gap_with_spin_orbit_eV": 3.47, "dimensions_of_bonding": 3, "is_polar": false, "nearest_neighbours_Å": {"Sb–O": 2.0, "Sc–O": 2.07}, "neighbours": {"Sc1": "6 O (2 at 2.10, 2 at 2.11 and 2 at 2.19 Å) [ScO₆ octahedron, angles 76 to 104°]", "Sc2": "6 O (2 at 2.07, 2 at 2.09 and 2 at 2.26 Å) [ScO₆ octahedron, angles 75 to 111°]", "Sb": "4 O (1 at 2.00, 2 at 2.03 and 1 at 2.76 Å) [distorted SbO₃ trigonal pyramid; 2 more O at 3.00 to 3.03 Å]", "O1": "2 Sb at 2.03 and 2.76 Å and 2 Sc at 2.09 and 2.11 Å", "O2": "1 Sb at 2.00 Å and 2 Sc at 2.10 and 2.26 Å", "O3": "1 Sb at 2.03 Å and 2 Sc at 2.07 and 2.19 Å"}, "shortest_distances_of_other_pairs_Å": {"Sc–Sb": 3.14, "Sb–Sb": 3.87}, "lowest_mixture_of_other_formulas": [{"formula": "Sb2O3", "space_group": "Fd-3m", "share_of_atoms": 0.5, "formation_energy_eV_per_atom": -1.406, "structure_is_from": "the Materials Project"}, {"formula": "Sc2O3", "space_group": "Ia-3", "share_of_atoms": 0.5, "formation_energy_eV_per_atom": -3.857, "structure_is_from": "the Materials Project"}], "energy_above_that_mixture_meV_per_atom": 74}, "structure": {"cell": {"a": 9.857, "b": 5.871, "c": 10.071, "beta": 106.9}, "sites": [["Sc", "4c", 0.25, 0.25, 0], ["Sc", "4e", 0, 0.2416, 0.25], ["Sb", "8f", 0.1418, 0.3444, 0.645], ["O", "8f", 0.0872, 0.328, 0.0904], ["O", "8f", 0.1468, 0.4614, 0.8331], ["O", "8f", 0.1662, 0.0404, 0.3636]], "relaxed_in": "r²SCAN", "before_relaxation": {"source": "a guess, made by putting other elements into another crystal's structure, and relaxing or resizing it with learned potentials", "space_group": "C2/c", "cell": {"a": 9.898, "b": 5.865, "c": 10.097, "beta": 107.37}, "sites": [["Sc", "4c", 0.25, 0.25, 0], ["Sc", "4e", 0, 0.2394, 0.25], ["Sb", "8f", 0.1436, 0.3491, 0.647], ["O", "8f", 0.0883, 0.3232, 0.0911], ["O", "8f", 0.1466, 0.4667, 0.8344], ["O", "8f", 0.1649, 0.0337, 0.3609]]}}, "notes_on_the_results": {"notes": ["Through its 6 O, each Sc shares edges with 2 Sb, and corners with 6 Sc (Sc–O–Sc 144 to 152°) and 4 Sb. Through its 4 O, Sb shares edges with 2 Sc and 1 Sb, and corners with 4 Sc.", "The relaxed crystal is itself among the listed phases, one built by analogy.", "No moments survive from a start with parallel spins.", "The band gap is indirect, from the zone-boundary point k = (0.5, 0.5, −0.5) to the zone-boundary point k = (1, 0, 0). The least direct gap lies at a point near k = (1, 0.03, 0). Here k is in the reciprocal axes of the conventional cell."]}, "run_times": {"relaxation_and_ground_state": ["The learned potential PET-MAD, first guess at the structure, which DFT may not use (20 atoms): 20 s on 4 vCPUs (AMD EPYC).", "r²SCAN single point, 2 runs (20 atoms): 8 s (24 k-points) and 17 s (32 k-points, spin-polarised) on 4 vCPUs (AMD EPYC).", "r²SCAN single point (20 atoms, 192 k-points): 11 s on 16 vCPUs (AMD EPYC).", "r²SCAN relaxation (20 atoms, 32 k-points, 6 steps): 11 s on 16 vCPUs (AMD EPYC).", "r²SCAN single point with band energies, 3 runs (20 atoms, 32 k-points): from 9 s (bands at 57 k-points) to 12 s (bands at 71 k-points) on 16 vCPUs (AMD EPYC), summing to 32 s.", "r²SCAN+SOC single point with band energies (20 atoms, 24 k-points, bands at 13 k-points): 15 s on 16 vCPUs (AMD EPYC).", "Together these used 21 vCPU-minutes."]}}